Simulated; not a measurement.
{"formula": "V2WOs", "space_group": "Fm-3m", "property": "Mössbauer parameters", "of": {"nucleus": "189Os"}, "method": {"name": "r²SCAN", "program": "dft", "known_error": "In our tests its isomer shifts missed 5 measured ones by 0.18 mm/s on average, of a range of 5.3."}, "notes": ["The parameters are for atoms at rest. They are calculated with harder PAW data than usual. Velocities are for the γ ray of 36.2 keV.", "The isomer shift is against a source of ¹⁸⁹Ir, from the density at the nucleus by a straight line that is fitted to the measured shifts of 5 sites. So few sites, none of them in an alloy, make the known error itself unsure, and three of them are complex ions, which we calculated in salts of our own choice.", "The values leave out spin–orbit coupling."], "structure": {"cell": {"a": 6.062}, "sites": [["V", "8c", 0.25, 0.25, 0.25], ["W", "4a", 0, 0, 0], ["Os", "4b", 0.5, 0.5, 0.5]], "relaxed_in": "r²SCAN", "starting_structure": "a calculated one from the Materials Project"}, "values": {"sites": {"Os": {"isomer_shift_mm_per_s": -1.38, "quadrupole_coupling_mm_per_s": 0}}}, "ground_state": {"method": "r²SCAN", "program": "dft", "energy_above_hull_meV_per_atom": 20, "magnetic_order": "none"}, "notes_on_the_results": {"notes": ["By Löwdin's projections, Os's d orbitals hold 6.93 electrons. These counts move charge from anions to cations, so they compare only between sites with like neighbours, and to about 0.03 electron.", "The remaining notes are on the crystal's structure and ground state.", "Spin–orbit coupling takes the ground state's density of states at the Fermi level from 0.46 to 0.36 per eV per atom."]}, "run_times": {"this_property": ["r²SCAN single point with electric field gradients, 2 runs (4 atoms, 800 eV cutoff): 12 s (19×19×19 k-mesh) and 26 s (26×26×26 k-mesh) on 4 vCPUs (AMD EPYC).", "r²SCAN single point (4 atoms, 16×16×16 k-mesh): 4 s on 4 vCPUs (AMD EPYC).", "Together these used 2.8 vCPU-minutes."]}}